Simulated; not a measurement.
{"formula": "LaScNi2", "space_group": "Amm2", "property": "relaxed structure and formation energy", "method": {"name": "r²SCAN", "program": "dft", "known_error": "On alloys and other crystals with few anions or none in our tests, it missed measured formation enthalpies by 0.05 eV per atom and volumes by 1.5% on average. Its competing phases and elements may have used any of our builds. Put on one zero, their energies agreed within 0.13 meV per atom in nine of ten, but about one magnetic run in fifty ended in another state."}, "notes": ["A learned potential took the relaxation's first steps, and DFT finished it. No distortion of lower symmetry was looked for, except any that an order of spins or orbitals brings, so the crystal may be unstable against one.", "The hull is built from a list of measured and predicted phases of these elements, in the same method. Most of those were relaxed by a learned potential and then loosely by DFT, which in a few left the potential's cell as it was.", "In our tests the cohesive energies of 22 transition metals missed by 0.4 eV per atom on average, and a compound carries its elements' errors in proportion.", "The states at the Fermi level are averaged over about 0.1 eV.", "A label such as Ni1 counts that element's sites, in the structure's order.", "The formation energy is relative to double hcp La, hcp Sc (ferromagnetic in r²SCAN, unlike the real metal; the moments lower that metal by about 40 meV per Sc atom) and ferromagnetic fcc Ni.", "Our list of phases has no other structure of this formula, so none was compared."], "structure": {"cell": {"a": 4.309, "b": 3.598, "c": 9.987}, "sites": [["La", "2a", 0, 0, 0], ["Sc", "2b", 0.5, 0, 0.2762], ["Ni", "2a", 0, 0, 0.7261], ["Ni", "2b", 0.5, 0, 0.5821]], "relaxed_in": "r²SCAN", "before_relaxation": {"source": "a calculated one from the Alexandria database", "space_group": "Amm2", "cell": {"a": 4.283, "b": 3.641, "c": 10.108}, "sites": [["La", "2a", 0, 0, 0], ["Sc", "2b", 0.5, 0, 0.2762], ["Ni", "2a", 0, 0, 0.7257], ["Ni", "2b", 0.5, 0, 0.5799]]}}, "values": {"formation_energy_eV_per_atom": -0.3, "energy_above_hull_meV_per_atom": 80, "cohesive_energy_eV_per_atom": 4.62, "band_gap_eV": 0.0, "states_at_fermi_level_per_eV_per_atom": 0.68, "unenhanced_sommerfeld_coefficient_mJ_per_K2_per_mol_of_atoms": 1.6, "density_g_per_cm3": 6.46, "volume_Å3_per_atom": 19.36, "magnetic_order": "none", "dimensions_of_bonding": 3, "is_polar": true, "nearest_neighbours_Å": {"Ni–Ni": 2.59, "Sc–Ni": 2.64, "La–Ni": 2.74}, "neighbours": {"La": "7 Ni (1 at 2.74, 2 at 2.89 and 4 at 2.92 Å), 6 Sc (2 at 3.50 and 4 at 3.59 Å) and 2 La at 3.60 Å", "Sc": "7 Ni (2 at 2.64, 4 at 2.85 and 1 at 3.05 Å), 6 La (2 at 3.50 and 4 at 3.59 Å) and 2 Sc at 3.60 Å", "Ni1": "2 Ni at 2.59 Å, 3 La (1 at 2.74 and 2 at 2.89 Å) and 4 Sc at 2.85 Å", "Ni2": "2 Ni at 2.59 Å, 3 Sc (2 at 2.64 and 1 at 3.05 Å) and 4 La at 2.92 Å"}, "lowest_mixture_of_other_formulas": [{"formula": "ScNi2", "space_group": "Fd-3m", "share_of_atoms": 0.429, "formation_energy_eV_per_atom": -0.488, "structure_is_from": "the Materials Project"}, {"formula": "La7Ni3", "space_group": "P6_3mc", "share_of_atoms": 0.357, "formation_energy_eV_per_atom": -0.2, "structure_is_from": "the Materials Project"}, {"formula": "ScNi", "space_group": "Pm-3m", "share_of_atoms": 0.214, "formation_energy_eV_per_atom": -0.466, "structure_is_from": "the Materials Project"}], "energy_above_that_mixture_meV_per_atom": 80}, "notes_on_the_results": {"notes": ["No lower state came from starting with parallel or opposed spins."]}, "run_times": {"relaxation_and_ground_state": ["The learned potential PET-OMat, first guess at the structure, which DFT may not use (4 atoms): 13 s on 4 vCPUs (AMD EPYC).", "r²SCAN single point, 11 runs: from 8 s (4 atoms, 384 k-points, light settings) to 28 s (8 atoms, 192 k-points, spin-polarised, light settings) on 4 vCPUs (AMD EPYC), summing to 3.2 min.", "r²SCAN relaxation (4 atoms, 480 k-points, 6 steps): 21 s on 4 vCPUs (AMD EPYC).", "r²SCAN relaxation (4 atoms, 3,000 k-points, 6 steps): 25 s on 16 vCPUs (AMD EPYC).", "r²SCAN single point with band energies (4 atoms, 576 k-points, bands at 456 k-points): 22 s on 4 vCPUs (AMD EPYC).", "Together these used 23 vCPU-minutes."]}}